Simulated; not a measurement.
{"formula": "ScTiRh", "space_group": "P4/nmm", "property": "magnetic moments under pressure", "method": {"name": "r²SCAN, from cells of slightly less and more volume with the shape and atoms relaxed, at 0 K", "program": "dft", "known_error": "In our tests of r²SCAN on three strongly magnetic metals, the net moment's fall with pressure was within 12% of the measured one in two of them, but three times too small in YFe₂, and in 29 crystals whose d ln m/d ln V was 1 or more, another meta-GGA found no magnetic order in half, and typically differed by a factor of two in the rest."}, "notes": ["The remaining notes are on the crystal's structure and ground state.", "r²SCAN can give a metal moments that are too large, or that the real one lacks, and can choose the wrong order."], "caution": "The crystal's structure or ground state is in some doubt; see the notes after the results.", "values": {"log_moment_slope_with_log_volume": 0.06, "hydrostatic_bulk_modulus_GPa": 122}, "structure": {"origin_choice": 2, "cell": {"a": 3.133, "c": 10.463}, "sites": [["Sc", "2c", 0.25, 0.25, 0.1122], ["Ti", "2c", 0.25, 0.25, 0.4169], ["Rh", "2c", 0.25, 0.25, 0.7262]], "relaxed_in": "r²SCAN", "starting_structure": "a calculated one from the Alexandria database"}, "ground_state": {"method": "r²SCAN", "program": "dft", "energy_above_hull_meV_per_atom": 80, "magnetic_order": "ferromagnetic", "kind_of_order_is_decided_in_this_method": false}, "notes_on_the_results": {"notes": ["With 2% less and more volume (steps of 0.02 in ln V), and the shape and atoms relaxed, in the same magnetic order, the pressure changes by +2.54 and −2.32 GPa, which is a bulk modulus of 122 GPa. Each 1% of volume changes a by 0.26% and c by 0.47%.", "The integral of the spin density's size, which is 0.28 μB per atom, changes by −0.10% when squeezed and by +0.14% when stretched, so d ln m/d ln V is 0.06. The net moment changes by −0.001 and +0.002 μB per formula unit.", "The remaining notes are on the crystal's structure and ground state.", "The magnetic order is undecided, since a rougher run with opposed spins, which are slight within the atomic spheres, ended near or below parallel spins and wasn't followed up."]}, "run_times": {"this_property": ["r²SCAN relaxation in a fixed cell, 5 runs (6 atoms, 864 k-points, spin-polarised): from 15 s (3 steps) to 42 s (4 steps) on 16 vCPUs (Intel Xeon), summing to 1.9 min."]}}